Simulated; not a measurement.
{"formula": "Cs2TlAgCl6", "space_group": "Fm-3m", "property": "band gap", "method": {"name": "HSE06, without phonons or spin–orbit coupling, but for the values that name the coupling", "program": "dft", "known_error": "In our tests on 80 compounds of Cu or Ag, HSE06 missed the measured gap by 0.35 eV on average, and was usually too narrow."}, "notes": ["The change that spin–orbit coupling makes to the gap is from HSE06 made self-consistent with it.", "In our tests on five halides of Tl or Pb, HSE06's gap with the coupling was 0.4 to 1.0 eV narrower than the measured one.", "The remaining notes are on the crystal's structure and ground state.", "r²SCAN+rVV10 puts Cu's and Ag's filled d levels too high, so such a compound's gap is typically 1 to 2 eV too narrow, and can close."], "values": {"band_gap_eV": 0.67, "gap_type": "direct", "valence_top_at": "Γ", "conduction_bottom_at": "Γ", "least_direct_gap_eV": 0.67, "band_gap_with_spin_orbit_eV": 0.66, "least_direct_gap_with_spin_orbit_eV": 0.66}, "measured": ["Measured: band gap 1.96 eV (double perovskite, direct, parity-forbidden transition).", "Measured: band gap 2.0 eV."], "structure": {"cell": {"a": 10.513}, "sites": [["Cs", "8c", 0.25, 0.25, 0.25], ["Tl", "4a", 0, 0, 0], ["Ag", "4b", 0.5, 0.5, 0.5], ["Cl", "24e", 0.2486, 0, 0]], "relaxed_in": "r²SCAN+rVV10", "starting_structure": "a calculated one from the Materials Project"}, "ground_state": {"method": "r²SCAN+rVV10", "program": "dft", "energy_above_hull_meV_per_atom": 0, "band_gap_eV": 0.0, "band_gap_with_spin_orbit_eV": 0.0, "magnetic_order": "none"}, "notes_on_the_results": {"notes": ["The structure was relaxed as a metal's, since r²SCAN+rVV10 leaves it no gap."]}, "run_times": {"this_property": ["HSE06 single point, 2 runs (10 atoms, 4×4×4 k-mesh): 23 to 24 s each on 16 vCPUs (Intel Xeon).", "HSE06 single point with band energies (10 atoms, 4×4×4 k-mesh, bands at 2 k-points): 33 s on 16 vCPUs (Intel Xeon).", "HSE06+SOC single point (10 atoms, 4×4×4 k-mesh): 2.8 min on 16 vCPUs (Intel Xeon).", "HSE06+SOC single point with band energies (10 atoms, 4×4×4 k-mesh, bands at 2 k-points): 68 s on 32 vCPUs (AMD EPYC).", "Together these used 1.7 vCPU-hours."]}}